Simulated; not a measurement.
{"formula": "K2PaF6", "space_group": "P-62m", "property": "effective masses", "method": {"name": "r²SCAN without spin–orbit coupling or phonons, as the bare bands' conductivity masses, averaged over each edge's carriers at 300 K", "program": "The DFT code and BoltzTraP2 26.3.1"}, "notes": ["A carrier's mass is the harmonic mean over directions.", "The distance to the next band is the least at one k-point, among the states within 0.1 eV of the edge.", "The masses are averaged over magnetic domains.", "The moments are held in their order, which a real crystal may have lost at 300 K. Another order, even of nearly the same energy, can halve or double a heavy mass.", "Values are capped at 50 mₑ. A heavier mass is only rough, and the interpolation's noise can make it far too light.", "The magnetic cell is 4 times as large as the crystal's primitive cell. That folds the bands, so the next band can be the same one, brought from another wavevector.", "In reality an actinide's 5f bands are much changed by spin–orbit coupling and by correlation, which are left out, so the figures for any edge that is made of them are only a rough guide.", "The remaining notes are on the crystal's structure and ground state.", "Few compounds of Pa have been made, so a missing competing phase is likelier than usual.", "A partly filled 5f shell has several states in r²SCAN, and a calculation can end in one that is up to 0.1 eV per atom above the lowest, with another gap and another ranking of the magnetic orders.", "r²SCAN puts the filled 5f levels of protactinium too high and the empty ones too low, so the real gap may be much wider than r²SCAN's, as it was by 1.5 to 2 eV in our tests of three dioxides.", "With spin–orbit coupling a gap in r²SCAN is usually too narrow, so it needn't be nearer the real one than the gap without.", "r²SCAN can choose the wrong magnetic order, or give one to a crystal that really has none."], "caution": "Some of these results are doubtful; see the notes after them.", "values": {"electron_mass_mₑ": "over 50", "electron_masses_by_direction_mₑ": {"in the ab plane": "over 50", "along c": "over 50"}, "electron_density_of_states_mass_mₑ": 26, "effective_density_of_conduction_states_at_300_K_per_cm3": 3.4e+21, "distance_to_the_next_conduction_band_of_its_spin_eV": 0.09, "hole_mass_mₑ": "over 50", "hole_masses_by_direction_mₑ": {"in the ab plane": "over 50", "along c": "over 50"}, "hole_density_of_states_mass_mₑ": 26, "effective_density_of_valence_states_at_300_K_per_cm3": 3.3e+21, "distance_to_the_next_valence_band_of_its_spin_eV": 0.13}, "structure": {"cell": {"a": 6.565, "c": 3.741}, "sites": [["K", "2c", "1/3", "2/3", 0], ["Pa", "1b", 0, 0, 0.5], ["F", "3f", 0.23, 0, 0], ["F", "3g", 0.6537, 0, 0.5]], "relaxed_in": "r²SCAN", "starting_structure": "a calculated one from the Open Quantum Materials Database"}, "ground_state": {"method": "r²SCAN", "program": "dft", "energy_above_hull_meV_per_atom": 0, "magnetic_order": "antiferromagnetic"}, "notes_on_the_results": {"notes": ["Electrons: 5700 mₑ in the ab plane and 18000 along c, with a harmonic mean of 7300. Their density-of-states mass, with all bands and valleys, is 26.1 mₑ. At the edge's own wavevector, the next band of its spin lies 0.10 eV higher. Among the states within 0.1 eV of the edge, that vertical distance falls to about 0.09 eV.", "Holes: 3200 mₑ in the ab plane and 15000 along c, with a harmonic mean of 4300. Their density-of-states mass, with all bands and valleys, is 25.6 mₑ. At the edge's own wavevector, the next band of its spin lies 0.13 eV lower. Among the states within 0.1 eV of the edge, that vertical distance is no smaller.", "The gap of these bands, 0.84 eV, is well under HSE06's, 3.14, so their edges may be other states than the real ones, or have other shapes.", "The remaining notes are on the crystal's structure and ground state.", "The ground state's moments on protactinium are the spins alone, without the orbital moments that spin–orbit coupling brings. The real moments on protactinium, and their order, may be quite different, or they may vanish.", "The ground state's band edges weren't searched for again with spin–orbit coupling, so its gap with that may be too wide."], "on_the_method": {"known_error": "We have no test on magnets or on bands as narrow as its electrons' and holes', whose masses depend strongly on the functional, and whose real carriers often hop as small polarons."}}, "run_times": {"this_property": ["r²SCAN single point with band energies, 5 runs (36 atoms, 144 k-points, spin-polarised): from 2.7 min (bands at 36 k-points) to 9.0 min (bands at 320 k-points) on 16 vCPUs (Intel Xeon), summing to 27 min.", "BoltzTraP2, band interpolation and Boltzmann transport (36 atoms, 20 bands, 36 irreducible k-points): 5 s on 4 vCPUs (AMD EPYC).", "Together these used 7.2 vCPU-hours."]}}